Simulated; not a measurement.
{"formula": "Cs2AgAsI6", "space_group": "Fm-3m", "property": "Bader charges", "method": {"name": "r²SCAN+rVV10, with Bader's analysis of the density", "program": "our DFT code", "known_error": "In our tests on over 100 crystals, our DFT code's and VASP's mean charges of an element differed by 0.01 e in the median, and by about 0.3 e at most, in perchlorates, where our DFT code's match a calculation with all the electrons."}, "notes": ["A Bader charge is not an oxidation state: in a salt it's usually smaller, and in an alloy it also counts how the atoms share the space.", "Our own script averages the atoms' charges, and gives any maximum of the density on a bond between two like atoms of a non-metal or metalloid to those atoms.", "The values leave out spin–orbit coupling.", "The remaining notes are on the crystal's structure and ground state.", "r²SCAN+rVV10 puts Cu's and Ag's filled d levels too high, so such a compound's gap is typically 1 to 2 eV too narrow, and can close."], "values": {"mean_charges_e": {"Cs": 0.84, "Ag": 0.4, "As": 0.6, "I": -0.45}, "mean_basin_volumes_Å3": {"Cs": 40.4, "Ag": 19.7, "As": 18.6, "I": 45.8}}, "structure": {"cell": {"a": 11.635}, "sites": [["Cs", "8c", 0.25, 0.25, 0.25], ["Ag", "4a", 0, 0, 0], ["As", "4b", 0.5, 0.5, 0.5], ["I", "24e", 0.2536, 0, 0]], "relaxed_in": "r²SCAN+rVV10", "starting_structure": "a calculated one from the Alexandria database"}, "ground_state": {"method": "r²SCAN+rVV10", "program": "our DFT code", "energy_above_hull_meV_per_atom": 18, "magnetic_order": "none"}, "run_times": {"this_property": ["Our DFT code, r²SCAN+rVV10 single point with Bader charges (10 atoms, 5×5×5 k-mesh): 28 s on 4 vCPUs (Intel Xeon)."]}}